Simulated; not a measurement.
{"formula": "C16H11BrN2O3", "space_group": "P-1", "property": "spin–orbit splittings at the band edges", "method": {"name": "r²SCAN with spin–orbit coupling", "program": "dft", "known_error": "In our tests on 11 semiconductors with no atom heavier than tellurium, r²SCAN's split-off energies were typically 5% under the measured ones (in Carrier and Wei, arXiv:cond-mat/0403409), while its gaps are usually too narrow, and its spin splittings have had only one test against measurement (Sakano et al., arXiv:1205.3005)."}, "notes": ["The bands, and so the gap, were made self-consistent with spin–orbit coupling, with no atom moved.", "The crystal has an inversion, which with time reversal keeps every level twofold, so no band's spins are split.", "Coordinates of k are in the reciprocal axes of the conventional cell.", "The remaining notes are on the crystal's structure and ground state.", "In a crystal of molecules, the gap in r²SCAN+rVV10 was typically 35 to 45% narrower than by G₀W₀ in our tests."], "values": {"r²SCAN_gap_without_the_coupling_eV": 2.03, "r²SCAN_gap_with_the_coupling_eV": 2.03, "valence_top_at": "zone-boundary point k = (0.5, −0.5, 0)", "conduction_bottom_at": "zone-boundary point k = (0, 0.5, −0.5)", "valence_spin_splitting_meV": 0, "valence_spin_splitting_coefficient_α_eV_Å": 0, "conduction_spin_splitting_meV": 0, "conduction_spin_splitting_coefficient_α_eV_Å": 0}, "structure": {"cell": {"a": 8.518, "b": 9.781, "c": 9.833, "alpha": 112.76, "beta": 108.04, "gamma": 101.73}, "sites": [["C", "2i", 0.0356, 0.1062, 0.2096], ["C", "2i", 0.0525, 0.2611, 0.5865], ["C", "2i", 0.0561, 0.5162, 0.3425], ["C", "2i", 0.0814, 0.8593, 0.152], ["C", "2i", 0.0942, 0.4247, 0.6766], ["C", "2i", 0.0992, 0.2247, 0.9275], ["C", "2i", 0.1064, 0.2763, 0.2832], ["C", "2i", 0.1482, 0.9794, 0.8681], ["C", "2i", 0.1583, 0.0265, 0.2177], ["C", "2i", 0.185, 0.1978, 0.5991], ["C", "2i", 0.2155, 0.1428, 0.9384], ["C", "2i", 0.2712, 0.5244, 0.78], ["C", "2i", 0.3396, 0.1233, 0.2836], ["C", "2i", 0.3616, 0.2977, 0.7008], ["C", "2i", 0.3907, 0.2857, 0.3508], ["C", "2i", 0.4036, 0.4604, 0.7911], ["H", "2i", 0.0854, 0.816, 0.4952], ["H", "2i", 0.1325, 0.5445, 0.2792], ["H", "2i", 0.1483, 0.5715, 0.4715], ["H", "2i", 0.1477, 0.3526, 0.9738], ["H", "2i", 0.1513, 0.0708, 0.5271], ["H", "2i", 0.236, 0.9138, 0.8732], ["H", "2i", 0.3047, 0.6514, 0.8511], ["H", "2i", 0.3576, 0.2076, 0.9986], ["H", "2i", 0.466, 0.2497, 0.7076], ["H", "2i", 0.4585, 0.4627, 0.1297], ["H", "2i", 0.4706, 0.639, 0.5958], ["O", "2i", 0.0129, 0.6537, 0.7237], ["O", "2i", 0.1637, 0.6401, 0.0749], ["O", "2i", 0.292, 0.8221, 0.3303], ["N", "2i", 0.189, 0.768, 0.187], ["N", "2i", 0.2759, 0.3627, 0.3543], ["Br", "2i", 0.4835, 0.9611, 0.7433]], "relaxed_in": "r²SCAN+rVV10", "starting_structure": "a measured one from the Crystallography Open Database"}, "ground_state": {"method": "r²SCAN+rVV10", "program": "dft", "energy_above_hull_meV_per_atom": 383, "magnetic_order": "none"}, "notes_on_the_results": {"notes": ["Without the coupling, neither edge is a threefold level that lies clear of the other bands, so no split-off energy is given."]}, "run_times": {"this_property": ["r²SCAN single point, 2 runs (66 atoms): 8 s (18 k-points) and 30 s (80 k-points) on 16 vCPUs (AMD EPYC).", "r²SCAN single point with band energies, 3 runs (66 atoms, 18 k-points): from 23 s (bands at 15 k-points) to 37 s (bands at 77 k-points) on 16 vCPUs (Intel Xeon), summing to 92 s.", "r²SCAN+SOC single point with band energies (66 atoms, 18 k-points, with a search for the band edges over many further k-points): 44 s on 16 vCPUs (Intel Xeon).", "Together these used 46 vCPU-minutes."]}}